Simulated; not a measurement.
{"formula": "YScSb", "space_group": "I4/mmm", "property": "orbital make-up of the electronic states", "method": {"name": "r²SCAN+rVV10, with Löwdin's projections of the states", "program": "our DFT code", "known_error": "In our tests on 61 crystals, our DFT code and VASP agreed within 0.05 eV on a centre and 1 point on a share nine times in ten, but another choice of orbitals often changes a share by 10 to 60% of itself, and typically moves a centre by 0.1 eV, or by 0.3 for an early metal's d and 0.7 for a metal's p."}, "notes": ["Our DFT code projects the states on free atoms' orbitals, made orthogonal by Löwdin's method, and our own script averages over energy, so counts and shares are approximate.", "A shell's centre is the mean energy of the middle 80% of its filled states, over all its element's atoms, and its marks are the means around their 10% and 90% points. Its count includes its share of the bonds, so a formally empty shell has one too.", "Energies are from the Fermi level, and states are counted down to −17 eV. A shell may have gaps between its marks, so its centre is a mean and needn't be a level. Weight in a distant band can pull a mark far out, and the centre too.", "Densities of states are of both spins, and are converged to about 5%, except beside narrow peaks and in dips. Those at the Fermi level are averaged over about 0.1 eV, so beside a steep edge they take in its tail.", "The rest of the states lies in shells that aren't named, such as most elements' outer s, or in no orbital, as between the atoms. Most metals' empty p shells aren't projected on, so their neighbours' counts and shares take in part of that weight.", "The d shells of Y and Sc are wide enough to take in part of the neighbours' states, so their weight in the filled states and at the Fermi level can be too high.", "These states are calculated without spin–orbit coupling, which would split Sb 5p.", "The remaining notes are on the crystal's structure and ground state.", "r²SCAN+rVV10 can give a metal moments that are too large, or that the real one lacks, and can choose the wrong order."], "caution": "The crystal's structure or ground state is in some doubt; see the notes after the results.", "values": {"filled_shells": {"Y 4d": {"electrons_per_atom": 2.2, "centre_eV": -2.07, "lower_mark_eV": null, "upper_mark_eV": -0.3}, "Sc 3d": {"electrons_per_atom": 1.9, "centre_eV": -1.35, "lower_mark_eV": -4.5, "upper_mark_eV": -0.2}, "Sb 5s": {"electrons_per_atom": 1.5, "centre_eV": -10.08, "lower_mark_eV": -10.5, "upper_mark_eV": -9.0}, "Sb 5p": {"electrons_per_atom": 3.9, "centre_eV": -3.33, "lower_mark_eV": -4.6, "upper_mark_eV": -2.3}}, "states_at_the_fermi_level_per_eV_per_atom": 0.85, "mean_states_per_eV_per_atom_in_ranges_from_the_fermi_level": {"−1.5 to 0 eV": 0.63, "−0.3 to 0 eV": 0.79, "0 to 0.3 eV": 0.88, "0 to 1.5 eV": 0.75}, "shares_at_the_fermi_level_percent": {"Y 4d": 46, "Sc 3d": 43, "Sb 5p": 2, "the rest": 8}, "states_at_the_fermi_level_per_eV_per_atom_of_its_element": {"Y 4d": 1.16, "Sc 3d": 1.1, "Sb 5s": 0.007, "Sb 5p": 0.063}}, "structure": {"cell": {"a": 4.335, "c": 16.368}, "sites": [["Y", "4e", 0, 0, 0.1766], ["Sc", "4c", 0, 0.5, 0], ["Sb", "4e", 0, 0, 0.3689]], "relaxed_in": "r²SCAN+rVV10", "starting_structure": "a calculated one from the Open Quantum Materials Database"}, "ground_state": {"method": "r²SCAN+rVV10", "program": "our DFT code", "energy_above_hull_meV_per_atom": 22, "magnetic_order": "ferromagnetic"}, "notes_on_the_results": {"notes": ["Part of Y 4d lies far down, among the s bands, which pull its lower mark down to −6.5 eV, so that isn't given as a value.", "Within 1.5 eV of the Fermi level the density of states, per eV and atom and averaged over about 0.1 eV, is highest (0.95) at +0.10 eV. Within 1.5 eV of the Fermi level it is lowest (0.40) at the lower end of that range.", "The remaining notes are on the crystal's structure and ground state.", "The crystal lies 22 meV per atom above another structure of this formula, one built by analogy with a form of TbScSb, in space group P4/nmm."]}, "run_times": {"this_property": ["Our DFT code, r²SCAN+rVV10 single point with density of states (6 atoms, 9×9×9 k-mesh, 16×16×16 k-mesh for the density of states, spin-polarised): 40 s on 16 vCPUs (AMD EPYC)."]}}